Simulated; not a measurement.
{"formula": "Cs2Li4SbAs", "space_group": "Pmm2", "property": "effective masses", "method": {"name": "r²SCAN+rVV10 without spin–orbit coupling or phonons, as the bare bands' conductivity masses, averaged over each edge's carriers at 300 K", "program": "The DFT code and BoltzTraP2 26.3.1", "known_error": "In our tests against HSE06 with spin–orbit coupling, r²SCAN's mean masses were 8% off for the electrons of 12 semiconductors and 13% off for the holes of nine, which were mostly too light."}, "notes": ["A carrier's mass is the harmonic mean over directions.", "The distance to the next band is the least at one k-point, among the states within 0.1 eV of the edge.", "Spin–orbit coupling on its heavy atoms can change the masses markedly.", "The remaining notes are on the crystal's structure and ground state.", "Without spin–orbit coupling, a narrow gap in r²SCAN+rVV10 of a compound of Sb, Te, Hg or Tl can be too wide as well as too narrow."], "structure": {"cell": {"a": 4.631, "b": 7.238, "c": 6.887}, "sites": [["Cs", "1a", 0, 0, 0], ["Cs", "1d", 0.5, 0.5, 0.1928], ["Li", "2g", 0, 0.1766, 0.5054], ["Li", "2h", 0.5, 0.3015, 0.6626], ["Sb", "1b", 0, 0.5, 0.7265], ["As", "1c", 0.5, 0, 0.4583]], "relaxed_in": "r²SCAN+rVV10", "starting_structure": "a calculated one from the Open Quantum Materials Database"}, "values": {"electron_mass_mₑ": 0.29, "electron_masses_by_direction_mₑ": {"along b": 0.25, "along c": 0.27, "along a": 0.4}, "electron_density_of_states_mass_mₑ": 0.29, "effective_density_of_conduction_states_at_300_K_per_cm3": 3.8e+18, "conduction_bottom_at": "Γ", "distance_to_the_next_conduction_band_eV": 0.44, "hole_mass_mₑ": 0.51, "hole_masses_by_direction_mₑ": {"along a": 0.22, "along b": 0.82, "along c": 21}, "hole_density_of_states_mass_mₑ": 1.2, "effective_density_of_valence_states_at_300_K_per_cm3": 3.3e+19, "valence_top_at": "Γ", "distance_to_the_next_valence_band_eV": 0.31}, "ground_state": {"method": "r²SCAN+rVV10", "program": "dft", "energy_above_hull_meV_per_atom": 24, "magnetic_order": "none"}, "run_times": {"this_property": ["r²SCAN+rVV10 single point with band energies (8 atoms, 48 k-points, bands at 54 k-points): 16 s on 4 vCPUs (AMD EPYC).", "r²SCAN+rVV10 single point with band energies, 5 runs (8 atoms, 48 k-points): from 4 s (bands at 112 k-points) to 17 s (bands at 239 k-points) on 16 vCPUs, summing to 40 s.", "BoltzTraP2, band interpolation and Boltzmann transport (8 atoms, 4 bands, 626 irreducible k-points): 23 s on 4 vCPUs (AMD EPYC).", "Together these used 13 vCPU-minutes."]}}